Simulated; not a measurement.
{"material": "amorphous Ba₀.₈Ti₀.₂O₁.₂ on GaN", "family": "amorphous insulators on GaN and silicon carbide", "design": {"channel": "GaN", "host": "Ba", "guest": "Ti", "share": 0.2, "nitrogen": 0}, "what": "one cell of amorphous Ba₀.₈Ti₀.₂O₁.₂", "formula": "Ba32Ti8O48", "method": "Quenched from the melt with the learned potential PET-MAD, which also gave the vibrations, and relaxed with its cell in r²SCAN (our DFT code). The gap with vibrations is from one snapshot, so its difference from the gap at rest is noisy. A gap is at Γ. It passes over one filled level for every 20 anions, and up to as many empty ones that are spread over fewer than ten atoms. The optical permittivity is from r²SCAN in VASP.", "check_against_measurements": {"summary": "Barriers for holes were compared with 18 photoemission values from three groups, mostly of simple oxides on GaN. A change of insulator within one group's values was 0.63 eV off, against 1.03 eV for predicting no change, but among the metal oxides alone it was hardly better than predicting no change. Barriers for electrons failed the same check (1.6 eV off, no better than no change), and oxynitrides, the interface's own dipole and the other properties are unchecked.", "properties": {"barrier for holes": {"bar": "missed, with an error in a change of 0.63 eV, where 0.5 was allowed and predicting no change gives 1.03", "least_change_taken_as_resolved": "0.65 eV"}}, "failed": {"barrier for electrons": "an error in a change of 1.63 eV, against a bar of 0.50 and 1.60 for predicting no change"}}, "known_limit": "Against 12 measured cases on GaN and SiC, ten of this method's conduction edges were within about 0.8 eV, as often high as low. MgO's was about 3 eV too low, and that of an oxide of Al and Ti 1.5 eV too high. So a change in the barrier for electrons between insulators was no better than predicting none.", "caveats": ["By our own rule, a cell is partly crystallised if its cations' strongest Bragg peak is over half a perfect crystal's. Glassy ones have 0.15 to 0.4 of it, and some lie between.", "The hybrid's gaps of these glasses can miss those of real films by about 2 eV either way. Silica's is 9.9 eV against a measured 8.9 (Afanas'ev and Stesmans, 2000), and MgO's barriers on GaN are 2.3 eV for holes and 0.1 for electrons, against a measured 1.2 and 2.8 (Supardan and colleagues, 2019)."], "quench_ps": 13.8, "partly_crystallised": false, "density_g_cm3": 4.632, "optical_permittivity_zz": 3.322, "gap_ev": {"r2scan": 2.828, "hse06": 3.708, "dielectric_dependent_pbe0": 4.839, "dielectric_dependent_pbe0_with_vibrations": 4.755}, "cations": {"Ba": {"anions_around": 5.281, "median_bond_angstrom": 2.681}, "Ti": {"anions_around": 4.0, "median_bond_angstrom": 1.818}}, "largest_force_left_ev_angstrom": 0.03, "structure_from_learned_potential": {"lattice_angstrom": [[12.532, 0.0, 0.0], [0.0, 12.532, 0.0], [0.0, 0.0, 12.532]], "sites_fractional": [["O", 0.4109, 0.9682, 0.6626], ["O", 0.0068, 0.0877, 0.084], ["Ba", 0.7282, 0.7745, 0.8765], ["O", 0.5968, 0.183, 0.9498], ["O", 0.4712, 0.7518, 0.4313], ["Ti", 0.7031, 0.419, 0.6634], ["Ba", 0.8583, 0.4311, 0.9467], ["Ba", 0.5599, 0.5529, 0.4205], ["O", 0.7124, 0.5861, 0.2634], ["O", 0.6733, 0.7132, 0.0773], ["Ba", 0.1201, 0.195, 0.7776], ["O", 0.3444, 0.5614, 0.4421], ["Ba", 0.0265, 0.6921, 0.893], ["Ba", 0.6536, 0.8602, 0.3737], ["Ti", 0.0781, 0.6078, 0.1594], ["Ba", 0.3759, 0.4031, 0.2587], ["O", 0.2015, 0.3391, 0.5987], ["O", 0.1248, 0.2693, 0.9877], ["O", 0.0077, 0.1399, 0.4416], ["Ba", 0.5336, 0.3752, 0.9359], ["O", 0.0076, 0.6252, 0.5555], ["O", 0.5623, 0.3633, 0.3297], ["O", 0.152, 0.0163, 0.8504], ["O", 0.2363, 0.7711, 0.4174], ["Ti", 0.0236, 0.059, 0.5626], ["O", 0.1999, 0.5287, 0.1786], ["Ba", 0.8432, 0.5819, 0.4167], ["Ba", 0.7311, 0.1649, 0.7863], ["Ba", 0.9396, 0.9953, 0.8893], ["Ba", 0.4111, 0.341, 0.6577], ["O", 0.4962, 0.5913, 0.1865], ["O", 0.3841, 0.3146, 0.0736], ["O", 0.1569, 0.0816, 0.6078], ["Ba", 0.2378, 0.4345, 0.9857], ["O", 0.4085, 0.02, 0.0612], ["O", 0.9407, 0.1154, 0.667], ["O", 0.7072, 0.7434, 0.5144], ["Ba", 0.0529, 0.3766, 0.27], ["O", 0.011, 0.9144, 0.5543], ["Ba", 0.0416, 0.7849, 0.3997], ["Ba", 0.3184, 0.6937, 0.2259], ["O", 0.8991, 0.8245, 0.9762], ["O", 0.9159, 0.2196, 0.9055], ["Ba", 0.203, 0.8869, 0.003], ["Ba", 0.8167, 0.8857, 0.6163], ["O", 0.8803, 0.3825, 0.3832], ["O", 0.8176, 0.5045, 0.6163], ["O", 0.7033, 0.4043, 0.806], ["O", 0.8547, 0.8768, 0.3116], ["O", 0.3455, 0.7476, 0.0383], ["O", 0.6061, 0.9929, 0.5393], ["O", 0.3448, 0.7106, 0.6277], ["Ba", 0.9385, 0.3139, 0.5558], ["Ti", 0.9927, 0.2192, 0.0283], ["O", 0.1084, 0.747, 0.1451], ["Ba", 0.6315, 0.2179, 0.4448], ["Ba", 0.8943, 0.0707, 0.2708], ["Ti", 0.924, 0.595, 0.6694], ["Ba", 0.5074, 0.8382, 0.0627], ["O", 0.0077, 0.5538, 0.0443], ["O", 0.927, 0.3101, 0.1204], ["Ti", 0.4911, 0.0672, 0.5949], ["O", 0.5221, 0.8176, 0.8601], ["Ti", 0.3448, 0.7019, 0.4816], ["O", 0.8782, 0.7122, 0.7381], ["O", 0.3547, 0.4505, 0.8209], ["Ba", 0.1908, 0.5298, 0.6276], ["O", 0.2213, 0.265, 0.2709], ["Ba", 0.5445, 0.159, 0.1338], ["O", 0.7518, 0.9558, 0.794], ["Ba", 0.3716, 0.6734, 0.8487], ["O", 0.0071, 0.5202, 0.7593], ["O", 0.5276, 0.1606, 0.7004], ["O", 0.1979, 0.7652, 0.8401], ["O", 0.5763, 0.4539, 0.606], ["Ba", 0.8639, 0.7535, 0.1564], ["Ba", 0.5379, 0.8035, 0.6388], ["Ba", 0.2532, 0.1578, 0.1063], ["Ba", 0.7475, 0.3528, 0.2309], ["O", 0.9955, 0.6006, 0.2781], ["Ba", 0.4804, 0.0299, 0.8616], ["O", 0.709, 0.1453, 0.2701], ["O", 0.7428, 0.2909, 0.6126], ["O", 0.6759, 0.472, 0.0618], ["Ti", 0.6338, 0.5884, 0.142], ["Ba", 0.213, 0.8934, 0.6815], ["O", 0.4325, 0.1575, 0.4979], ["Ba", 0.2361, 0.1941, 0.4582]]}, "structure_after_r2scan": {"lattice_angstrom": [[12.794, 0.583, 0.299], [0.583, 12.466, -0.408], [0.299, -0.408, 12.514]], "sites_fractional": [["O", 0.416, 0.9791, 0.6699], ["O", 0.012, 0.083, 0.0848], ["Ba", 0.7307, 0.7872, 0.8855], ["O", 0.6202, 0.2092, 0.9468], ["O", 0.4607, 0.7353, 0.4245], ["Ti", 0.695, 0.4301, 0.6635], ["Ba", 0.8679, 0.4277, 0.9371], ["Ba", 0.559, 0.5389, 0.429], ["O", 0.6903, 0.5964, 0.2742], ["O", 0.6787, 0.7276, 0.0898], ["Ba", 0.1144, 0.1943, 0.7723], ["O", 0.3406, 0.5503, 0.4515], ["Ba", 0.022, 0.6801, 0.8761], ["Ba", 0.6432, 0.8333, 0.3676], ["Ti", 0.0874, 0.6132, 0.1633], ["Ba", 0.3661, 0.4039, 0.271], ["O", 0.2225, 0.3351, 0.6139], ["O", 0.1388, 0.2528, 0.9917], ["O", 0.9852, 0.1134, 0.4394], ["Ba", 0.5389, 0.4018, 0.9551], ["O", 0.9983, 0.6043, 0.5504], ["O", 0.5603, 0.3551, 0.3233], ["O", 0.1227, 0.0117, 0.8421], ["O", 0.2283, 0.7699, 0.4373], ["Ti", 0.0121, 0.0507, 0.5644], ["O", 0.2129, 0.5354, 0.1782], ["Ba", 0.8367, 0.5885, 0.4112], ["Ba", 0.7342, 0.1839, 0.7728], ["Ba", 0.9259, 0.0024, 0.876], ["Ba", 0.4194, 0.3462, 0.6687], ["O", 0.4979, 0.604, 0.1433], ["O", 0.3875, 0.3168, 0.078], ["O", 0.1453, 0.0725, 0.5949], ["Ba", 0.2392, 0.4248, 0.9859], ["O", 0.4574, 0.0391, 0.065], ["O", 0.9334, 0.1315, 0.6695], ["O", 0.6973, 0.7328, 0.5151], ["Ba", 0.0564, 0.3777, 0.2603], ["O", 0.9958, 0.9082, 0.5721], ["Ba", 0.0362, 0.7735, 0.4065], ["Ba", 0.3167, 0.7063, 0.2223], ["O", 0.9128, 0.834, 0.9804], ["O", 0.9348, 0.2198, 0.9053], ["Ba", 0.1487, 0.8885, 0.0066], ["Ba", 0.7967, 0.8824, 0.6079], ["O", 0.8841, 0.3841, 0.3694], ["O", 0.805, 0.5045, 0.6081], ["O", 0.7061, 0.4093, 0.8036], ["O", 0.8477, 0.853, 0.327], ["O", 0.318, 0.7867, 0.0475], ["O", 0.6099, 0.9814, 0.5338], ["O", 0.3481, 0.7114, 0.6324], ["Ba", 0.9237, 0.3074, 0.5389], ["Ti", 0.0076, 0.2125, 0.0272], ["O", 0.102, 0.7555, 0.179], ["Ba", 0.6291, 0.207, 0.4358], ["Ba", 0.8994, 0.0439, 0.2658], ["Ti", 0.9107, 0.5828, 0.6631], ["Ba", 0.4937, 0.8394, 0.058], ["O", 0.0322, 0.5651, 0.0393], ["O", 0.9379, 0.3216, 0.1119], ["Ti", 0.4963, 0.0657, 0.598], ["O", 0.5304, 0.8085, 0.857], ["Ti", 0.3408, 0.6951, 0.4869], ["O", 0.8646, 0.7085, 0.7352], ["O", 0.368, 0.4623, 0.8405], ["Ba", 0.1859, 0.5278, 0.6184], ["O", 0.232, 0.2645, 0.2839], ["Ba", 0.5697, 0.1775, 0.132], ["O", 0.7318, 0.9645, 0.7967], ["Ba", 0.3664, 0.6759, 0.8532], ["O", 0.9874, 0.5029, 0.751], ["O", 0.5377, 0.1638, 0.6986], ["O", 0.184, 0.7519, 0.8336], ["O", 0.5671, 0.4775, 0.625], ["Ba", 0.868, 0.7476, 0.1516], ["Ba", 0.5317, 0.7922, 0.6429], ["Ba", 0.2827, 0.1558, 0.1074], ["Ba", 0.7568, 0.3509, 0.2259], ["O", 0.9968, 0.5939, 0.2744], ["Ba", 0.526, 0.0361, 0.861], ["O", 0.7296, 0.1488, 0.2621], ["O", 0.729, 0.2985, 0.5961], ["O", 0.7008, 0.4823, 0.062], ["Ti", 0.6388, 0.6016, 0.1408], ["Ba", 0.2114, 0.8924, 0.6845], ["O", 0.4378, 0.1542, 0.502], ["Ba", 0.2453, 0.1826, 0.4659]]}, "run_times": ["r²SCAN and HSE06 on the channel's crystal in our DFT code (4 atoms): 11 s on 16 vCPUs (Intel Xeon).", "melt, quench and vibrations of the glass with PET-MAD, 6 runs (88 atoms): 567 to 1,671 s each on 4 vCPUs (AMD EPYC, Intel Xeon).", "r²SCAN relaxation of the glass in our DFT code, 6 runs (88 atoms): 471 to 1,022 s each on 16 vCPUs (Intel Xeon).", "levels of the glass in our DFT code, once with HSE06 and twice with dielectric-dependent PBE0, 6 runs (88 atoms): 453 to 738 s each on 16 vCPUs (Intel Xeon).", "melt and quench of the insulator on the channel with PET-MAD, 10 runs (276 atoms): 852 to 2,366 s each on 16 vCPUs (AMD EPYC).", "r²SCAN relaxation of the stack in our DFT code, 10 runs (366 atoms): 873 to 1,919 s each on 16 vCPUs (Intel Xeon)."]}